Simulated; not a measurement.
{"formula": "Li3UTe4", "space_group": "P2/c", "property": "refractive index and optical absorption", "method": {"name": "r²SCAN+rVV10 by independent particles, moved to HSE06's gap, without excitons, local fields, phonons or spin–orbit coupling", "program": "dft", "known_error": "We have no test on magnets, and in our tests on 54 other crystals with direct gaps over 1.2 eV, it missed the refractive index measured below the gap by 3% on average."}, "notes": ["Spin–orbit coupling, which is left out, splits a partly filled f shell, and may change the gap and this spectrum markedly.", "The onsets share the error of HSE06's gap. We have no test on such magnets, and in our tests on four magnetic dioxides of actinides HSE06 missed the measured gap by 0.3 eV on average.", "The remaining notes are on the crystal's structure and ground state.", "A partly filled 5f shell has several states in r²SCAN, and a calculation can end in one that is up to 0.1 eV per atom above the lowest, with another gap and another ranking of the magnetic orders.", "The ground state's moments on uranium are the spins alone, without the orbital moments that spin–orbit coupling brings. The real moments on uranium, and their order, may be quite different, or they may vanish.", "With moments on an open 5f shell, the gap in r²SCAN+rVV10 was typically one to two thirds of HSE06's in our tests, both without spin–orbit coupling, which may narrow them.", "r²SCAN+rVV10 can choose the wrong magnetic order, or give one to a crystal that really has none."], "caution": "The crystal's structure or ground state is in some doubt; see the notes after the results.", "values": {"refractive_index_at_long_wavelengths": 3.31, "electronic_permittivity": 11.0, "refractive_index_at_589_nm": 2.73, "refractive_index_at_589_nm_by_polarisation": {"at 30° from c": 2.68, "along b": 2.64, "at 10° from a": 2.89}, "birefringence_at_long_wavelengths": 0.267, "birefringence_at_589_nm": 0.246, "abbe_number": null, "onset_of_direct_absorption_at_1_per_μm_eV": 0.91, "onset_above_band_gap_eV": 0.08, "onset_of_direct_absorption_at_10_per_μm_eV": 1.29, "direct_absorption_at_589_nm_per_μm": 32, "efficiency_of_an_ideal_solar_cell_0.5_μm_thick_by_direct_absorption_percent": 25.7}, "structure": {"cell": {"a": 7.314, "b": 8.528, "c": 7.408, "beta": 110.04}, "sites": [["Li", "2e", 0, 0.1175, 0.25], ["Li", "2e", 0, 0.6364, 0.25], ["Li", "2f", 0.5, 0.8843, 0.25], ["U", "2f", 0.5, 0.3579, 0.25], ["Te", "4g", 0.243, 0.124, 0.0045], ["Te", "4g", 0.2548, 0.3822, 0.501]], "relaxed_in": "r²SCAN+rVV10", "starting_structure": "a calculated one from the Alexandria database"}, "ground_state": {"method": "r²SCAN+rVV10", "program": "dft", "energy_above_hull_meV_per_atom": 70, "magnetic_order": "antiferromagnetic", "kind_of_order_is_decided_in_this_method": false}, "notes_on_the_results": {"notes": ["Every transition is moved up by 0.32 eV, which makes the least direct gap 0.86 eV, as in HSE06. The band gap in HSE06 is 0.83 eV, and without phonons nothing is absorbed between the two.", "The transition across r²SCAN+rVV10's least direct gap is weak: its Kane energy 2|p|²/m is 0.02 eV, as a mean over polarisations. That is summed over the 2 transitions within about 0.03 eV of the lowest. The first transition at that point whose mean Kane energy is 1 eV or more lies 2.14 eV higher.", "Some polarisation reaches 1 per μm at 0.90 eV, and at 1.03 eV all of them do, a spread of 0.13 eV. The first polarisation lies at 44° from c and the last at 21° from a, 87° apart.", "Up to 8 eV, the mean ε₂, smoothed by 0.1 eV, has peaks of 11 at 1.9 eV, 7.5 at 4.1 eV and 11 at 6.3 eV.", "Light of 589 nm lies above the direct gap, so the index there is the real part of a complex one, which we haven't tested and which can change fast with the wavelength. The mean index doesn't rise from 656 nm to 486, where it is 3.39 and 2.68, so it has no Abbe number.", "Sunlight (AM1.5G) offers 52.7 mA/cm² above the band gap of 0.83 eV, of which a film 500 nm thick on a mirror, with no reflection at its front, absorbs 50.8. With only the radiative loss of a perfect absorber with that gap, a film's efficiency would be 25.7%.", "In a magnet one shift for all transitions is crude, and those within an ion's own shell, which colour many such crystals, are missing. With uranium, spin–orbit coupling could lower the edge by anything from almost nothing to about 1.2 eV, and no value from this spectrum is corrected for that. If p, d or f levels of uranium and Te form a band edge, spin–orbit coupling mixes them, which can brighten a weak or forbidden transition, though not one that parity forbids, and can shrink the spread between polarisations. r²SCAN+rVV10 misplaces the f levels of uranium, so the transitions from or to them are unreliable.", "The remaining notes are on the crystal's structure and ground state.", "The ground state's band edges weren't searched for again with spin–orbit coupling, so its gap with that may be too wide.", "Its orders lie further apart than couplings of spins could put them, mostly by their fillings of the 5f orbitals, so the order is in doubt."]}, "run_times": {"this_property": ["HSE06 single point with band energies, 2 runs (32 atoms, 12 k-points, bands at 6 k-points, spin-polarised): 24 to 34 min each on 32 vCPUs (Intel Xeon).", "PBEsol+U single point, 2 runs (32 atoms, 4 k-points, spin-polarised): 63 s to 1.7 min each on 4 vCPUs (Intel Xeon).", "PBEsol+U search for the lowest filling of the orbitals (32 atoms, 4 k-points, spin-polarised, light settings): 12 min on 4 vCPUs (Intel Xeon).", "r²SCAN+rVV10 single point with independent-particle optics, 2 runs (32 atoms, 45 k-points, spin-polarised): 2.3 min (1 k-point for the optics, 97 empty bands) and 88 min (203 empty bands, k·p interpolation between the k-points) on 16 vCPUs (Intel Xeon).", "Together these used 56 vCPU-hours."]}}